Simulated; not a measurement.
{"formula": "Pb2LaF11", "space_group": "Ibam", "property": "electric field gradients and quadrupole couplings", "method": {"name": "r²SCAN", "program": "dft", "known_error": "In our tests on 74 crystals, 83 quadrupole couplings of various elements lay typically 10% from the measured ones, and within 25% four times in five, though small ones can be far off."}, "notes": ["The gradients are for atoms at rest. Vzz is the tensor's principal value of largest size. A coupling is the size of eQVzz/h, for the isotope's tabulated quadrupole moment Q (Stone, IAEA, INDC(NDS)-0833, 2021). A site's number counts its element's sites in the structure's order.", "Spin–orbit coupling is left out, which can move the gradients at and beside Pb. In our tests it moved some heavy elements' by next to nothing, and Bi's in Bi₂Se₃ by over half.", "We haven't compared a gradient at Pb with measurement, so the known error doesn't cover it.", "The remaining notes are on the crystal's structure and ground state.", "The gap of a halide in r²SCAN is typically 25 to 35% too narrow, by our tests."], "values": {"sites": {"Pb": {"Vzz_1e21_V_per_m2": 11.7, "asymmetry": 0.72}, "La": {"Vzz_1e21_V_per_m2": 8.75, "asymmetry": 0.4, "Vzz_axis": "along c", "isotope": "139La", "quadrupole_coupling_size_MHz": 43.6, "highest_NQR_line_MHz": 9.19}, "F1": {"Vzz_1e21_V_per_m2": 20.4, "asymmetry": 0.19}, "F2": {"Vzz_1e21_V_per_m2": 18.6, "asymmetry": 0.02}, "F3": {"Vzz_1e21_V_per_m2": 15.1, "asymmetry": 0.15}, "F4": {"Vzz_1e21_V_per_m2": 15.1, "asymmetry": 0.13}}}, "structure": {"cell": {"a": 7.981, "b": 10.299, "c": 11.155}, "sites": [["Pb", "8j", 0.1356, 0.3194, 0], ["La", "4a", 0, 0, 0.25], ["F", "4d", 0.5, 0, 0], ["F", "8j", 0.1298, 0.7152, 0], ["F", "16k", 0.0998, 0.1856, 0.1385], ["F", "16k", 0.2347, 0.074, 0.3702]], "relaxed_in": "r²SCAN", "starting_structure": "a calculated one from the Alexandria database"}, "ground_state": {"method": "r²SCAN", "program": "dft", "energy_above_hull_meV_per_atom": 13, "magnetic_order": "none"}, "run_times": {"this_property": ["r²SCAN single point with electric field gradients (28 atoms, 96 k-points): 11 s on 16 vCPUs (Intel Xeon)."]}}